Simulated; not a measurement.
{"formula": "Y2SiS", "space_group": "I4_1/amd", "property": "relaxed structure and formation energy", "method": {"name": "r²SCAN", "program": "dft", "known_error": "On compounds other than oxides and halides in our tests, it missed measured formation enthalpies by 0.06 eV per atom and volumes by 1.6% on average. Its competing phases and elements may have used any of our builds. Put on one zero, their energies agreed within 0.13 meV per atom in nine of ten, but about one magnetic run in fifty ended in another state."}, "notes": ["A learned potential took the relaxation's first steps, and DFT finished it. No distortion of lower symmetry was looked for, except any that an order of spins or orbitals brings, so the crystal may be unstable against one.", "The hull is built from a list of measured and predicted phases of these elements, in the same method. Most of those were relaxed by a learned potential and then loosely by DFT, which in a few left the potential's cell as it was.", "In our tests the cohesive energies of 22 transition metals missed by 0.4 eV per atom on average, and a compound carries its elements' errors in proportion.", "The states at the Fermi level are averaged over about 0.1 eV.", "The formation energy is relative to hcp Y (ferromagnetic in r²SCAN, unlike the real metal; the moments lower that metal by about 40 meV per Y atom), diamond Si and orthorhombic S₈.", "Our list of phases has no other structure of this formula, so none was compared."], "values": {"formation_energy_eV_per_atom": -1.618, "energy_above_hull_meV_per_atom": 17, "cohesive_energy_eV_per_atom": 5.58, "band_gap_eV": 0.0, "states_at_fermi_level_per_eV_per_atom": 0.15, "unenhanced_sommerfeld_coefficient_mJ_per_K2_per_mol_of_atoms": 0.36, "density_g_per_cm3": 4.24, "volume_Å3_per_atom": 23.28, "magnetic_order": "none", "dimensions_of_bonding": 3, "is_polar": false, "nearest_neighbours_Å": {"Y–S": 2.85, "Y–Si": 2.85}, "neighbours": {"Y": "3 S (2 at 2.85 and 1 at 2.86 Å) and 3 Si (2 at 2.85 and 1 at 2.86 Å)", "Si": "6 Y (4 at 2.85 and 2 at 2.86 Å) [octahedron]", "S": "6 Y (4 at 2.85 and 2 at 2.86 Å) [SY₆ octahedron]"}, "lowest_mixture_of_other_formulas": [{"formula": "Y3SiS2", "space_group": "Immm", "share_of_atoms": 0.75, "formation_energy_eV_per_atom": -1.88, "structure_is_from": "the Materials Project"}, {"formula": "YSi", "space_group": "Cmcm", "share_of_atoms": 0.25, "formation_energy_eV_per_atom": -0.9, "structure_is_from": "the Materials Project"}], "energy_above_that_mixture_meV_per_atom": 17}, "structure": {"origin_choice": 2, "cell": {"a": 5.704, "c": 11.445}, "sites": [["Y", "8e", 0, 0.25, 0.1252], ["Si", "4a", 0, 0.75, 0.125], ["S", "4b", 0, 0.25, 0.375]], "relaxed_in": "r²SCAN", "before_relaxation": {"source": "a calculated one from the Alexandria database", "space_group": "I4_1/amd", "origin_choice": 2, "cell": {"a": 5.7, "c": 11.421}, "sites": [["Y", "8e", 0, 0.25, 0.1261], ["Si", "4a", 0, 0.75, 0.125], ["S", "4b", 0, 0.25, 0.375]]}}, "notes_on_the_results": {"notes": ["Through its 3 S, Y shares edges with 2 Y, and corners with 11 Y (Y–S–Y 90 to 180°). That count leaves out Si.", "The relaxed crystal is itself among the listed phases, one from Alexandria.", "No lower state came from starting with parallel spins.", "It has no gap, as the valence and conduction bands overlap, by at least 0.61 eV."]}, "run_times": {"relaxation_and_ground_state": ["The learned potential PET-MAD, first guess at the structure, which DFT may not use (8 atoms): 13 s on 4 vCPUs (Intel Xeon).", "r²SCAN single point (8 atoms, 75 k-points, spin-polarised): 7 s on 4 vCPUs (Intel Xeon Platinum 8488C).", "r²SCAN relaxation (8 atoms, 200 k-points, 5 steps): 8 s on 4 vCPUs (AMD EPYC 9R45).", "r²SCAN single point, 4 runs (8 atoms): from 3 s (200 k-points, light settings) to 18 s (200 k-points, spin-polarised, light settings) on 4 vCPUs, summing to 38 s.", "r²SCAN single point with band energies, 4 runs (8 atoms, 245 k-points): from 4 s (bands at 14 k-points) to 35 s (bands at 394 k-points) on 4 vCPUs, summing to 78 s.", "Together these used 9.6 vCPU-minutes."]}}